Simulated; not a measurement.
{"material": "amorphous SiO₂/largely crystalline HfO₂ with an oxide layer of 75% B and 25% Zr", "family": "dipole layers between amorphous silica and largely crystalline hafnia", "design": {"dopant": "B", "codopant": "Zr", "share": 25}, "added_cations_1e14_per_cm2": {"B": 5.44, "Zr": 1.81}, "method": "Learned potentials made this structure. NEP89 quenched the two films, and PET-MAD relaxed them, and then, with every mass set to 25 u, melted the middle of the stack at 5000 K, held it at 3200 K for 4.5 ps, cooled it to 1400 K in 9 ps and then to 100 K, and relaxed it. r²SCAN at 500 eV (PAW, Γ point, dipole correction) then relaxed it for up to 12 steps, towards 0.12 eV/Å. Atoms tagged 0 stayed where the potentials put them, and those tagged 2 moved as one body. The undoped stacks' and crystalline oxides' values were calculated beforehand in the DFT code, with the same PAW files. A threshold shift is the vacuum step of a blank, which is the same stack with a layer of HfO₂, less this stack's.", "check_against_measurements": "This method missed its check: for six elements, differences between mean shifts were 0.32 V off, where 0.25 was allowed and predicting no change gives 0.44. That supports a large change's direction, and not its size. The other quantities are unchecked. No measured shift was compared for B. No measured shift was compared for Zr.", "limits": "There is no silicon channel, gate metal or fixed charge, and the layer was put at the interface by hand. The potentials have no explicit long-range electrostatics. PET-MAD's energies favour large dipoles more than r²SCAN's do, so it probably exaggerates differences between layers. The slab's free faces can set its gap. The melt's height is fixed by an assumed volume for each oxide, which the added thickness mostly repeats.", "note": "This is one small glass. Its step scatters from glass to glass by 0.6 to 1.2 V, depending on the layer, so only the mean of many is a prediction. A state's shares are as the DFT code divides it among the atoms, and another division would give other shares.", "zero_of_the_shifts": "The blank only adds HfO₂ to HfO₂, which should shift nothing, yet its vacuum step lies 0.26 ± 0.05 V from that of the stack with no layer, for an unknown cause. So the zero of these shifts is unsure by about that much, and those from the blank were mostly more negative than the measured ones. This layer's mean shift is negative from the blank and positive from the stack with no layer, so the calculation doesn't show which way it moves a threshold.", "threshold_shift_of_all_cells_V": {"mean": -0.006, "standard_error": 0.083, "cells": 126, "mean_from_the_stack_with_no_layer": 0.252}, "r2SCAN": {"vacuum_step_hafnia_less_silica_eV": -1.382, "slab_gap_eV": 4.511, "highest_filled_state_shares": {"Si": 0.0, "O": 0.95, "Hf": 0.05, "B": 0.0, "Zr": 0.0}, "lowest_empty_state_shares": {"Si": 0.0, "O": 0.4, "Hf": 0.59, "B": 0.0, "Zr": 0.01}, "threshold_shift_V": -0.037, "largest_force_left_eV_per_angstrom": 0.079, "dopants": {"B": {"effective_coordination_number": 2.99, "oxygen_bond_angstrom": 1.364, "share_of_its_oxygens_on_Si": 0.62, "share_of_its_oxygens_on_Hf": 0.31}, "Zr": {"effective_coordination_number": 5.27, "oxygen_bond_angstrom": 2.069, "share_of_its_oxygens_on_Si": 0.45, "share_of_its_oxygens_on_Hf": 0.55}}, "Si_O_Si_bridges": 38, "oxygens_on_one_Si": 20, "O_O_bonds": 0}, "structure_from_the_learned_potentials": {"cell_angstrom": [10.5, 10.5, 29.0], "elements": "Si O O Si Si Si Si O O Si Si O Si O O O O O O Si O O Si O O O O Si O Si O Si O O O O O O Si O O O Si O Si O Si Si O Si O Si Si O O Si O O O O O O O Si O Si O O O O O O O O O Hf Hf Hf O O O Hf O Hf O Hf O Hf Hf Hf O O O Hf O O Hf Hf O O Hf Hf O O O Hf O O Hf O O Hf O O O O O Hf Hf O O Hf O O Hf O O Hf Hf O O O O O O O O O O O Hf O O O O O O B O B Zr O O O B O Zr B O O O B O O B", "tags": "000110000011010101110110011001011111011101001111100011011110010010101010121212222212222122112112112121211122111211212122112212222111211211211122111111111111111111111", "positions_angstrom": [[0.76, 0.581, 6.026], [4.452, 4.374, 8.192], [8.65, 3.185, 6.915], [2.384, 5.155, 11.158], [8.417, 6.928, 10.767], [4.683, 7.5, 6.725], [5.706, 1.906, 6.118], [0.191, 9.733, 6.733], [2.17, 0.05, 5.374], [8.631, 1.666, 6.326], [6.848, 0.17, 13.205], [2.725, 6.281, 10.046], [9.533, 9.768, 7.875], [4.147, 3.447, 17.774], [4.379, 6.017, 6.113], [0.875, 4.65, 10.952], [1.183, 1.844, 6.951], [8.966, 2.577, 14.349], [7.63, 7.323, 12.104], [8.42, 2.62, 12.807], [5.341, 3.475, 5.854], [5.535, 10.219, 9.648], [4.8, 5.3, 15.124], [3.704, 10.429, 7.628], [3.813, 7.754, 8.081], [6.184, 9.62, 12.153], [8.832, 5.416, 11.304], [9.352, 4.511, 7.519], [2.787, 3.875, 6.215], [1.777, 8.843, 14.749], [4.206, 8.718, 5.735], [3.157, 3.436, 16.448], [10.168, 9.979, 9.336], [3.962, 3.868, 15.1], [7.268, 3.759, 12.763], [5.702, 1.092, 13.89], [7.197, 1.58, 5.576], [9.835, 7.618, 10.38], [3.578, 3.411, 9.276], [9.488, 2.966, 11.596], [8.646, 0.603, 7.568], [3.483, 4.013, 10.785], [1.56, 3.396, 7.163], [2.054, 3.38, 8.708], [3.182, 7.748, 9.602], [2.452, 5.64, 12.689], [9.848, 4.27, 10.71], [3.616, 10.297, 16.534], [4.279, 8.268, 10.693], [7.62, 7.162, 7.874], [9.89, 1.242, 5.333], [4.726, 0.668, 8.659], [4.99, 9.665, 11.088], [3.911, 0.199, 11.67], [8.622, 8.436, 7.871], [0.323, 8.914, 10.349], [7.41, 6.881, 9.472], [3.985, 1.857, 9.502], [3.357, 1.394, 13.658], [9.582, 4.357, 9.115], [0.354, 4.46, 6.884], [1.072, 10.092, 14.0], [4.675, 0.869, 5.399], [4.265, 4.461, 6.568], [7.841, 1.157, 12.412], [3.661, 10.243, 6.003], [1.815, 8.63, 9.765], [8.454, 5.859, 7.29], [0.646, 6.068, 14.241], [5.608, 1.663, 7.736], [5.448, 5.796, 13.745], [6.298, 7.531, 6.987], [4.921, 4.958, 19.965], [6.608, 1.585, 23.665], [7.608, 1.345, 19.465], [5.17, 1.584, 22.139], [8.598, 3.013, 19.372], [10.426, 5.079, 22.135], [6.282, 10.333, 21.852], [9.053, 5.078, 23.603], [3.757, 6.839, 21.66], [10.42, 1.583, 22.136], [5.943, 5.125, 16.212], [5.168, 8.585, 22.145], [3.755, 10.337, 21.657], [7.756, 10.332, 23.237], [9.015, 3.324, 21.652], [3.597, 6.961, 19.582], [7.758, 6.831, 23.237], [7.759, 3.328, 23.235], [9.666, 2.458, 17.58], [4.905, 6.826, 18.101], [3.797, 8.589, 23.617], [0.933, 5.261, 18.399], [7.69, 8.727, 19.453], [9.008, 6.834, 21.652], [0.947, 1.553, 18.041], [8.909, 10.365, 19.601], [1.356, 8.584, 23.664], [10.17, 5.24, 19.936], [2.506, 6.834, 23.242], [8.749, 6.774, 19.52], [6.291, 3.332, 21.844], [10.149, 1.59, 19.986], [2.303, 6.948, 17.658], [9.9, 6.628, 15.7], [1.042, 3.331, 21.844], [6.614, 5.08, 23.665], [8.779, 3.551, 16.083], [4.77, 1.62, 20.028], [6.937, 9.156, 16.465], [2.507, 3.331, 23.238], [7.7, 4.912, 19.698], [2.416, 8.674, 19.545], [1.035, 6.833, 21.851], [2.134, 7.769, 13.593], [1.033, 10.334, 21.851], [6.205, 8.395, 18.129], [2.503, 10.335, 23.241], [9.049, 8.583, 23.607], [10.145, 7.045, 17.906], [3.741, 10.421, 19.581], [3.798, 1.584, 23.613], [3.764, 3.33, 21.656], [3.328, 3.277, 19.643], [6.283, 6.834, 21.854], [1.362, 5.081, 23.664], [10.42, 8.584, 22.137], [5.175, 5.081, 22.14], [10.22, 8.534, 19.972], [2.242, 10.367, 17.456], [4.642, 9.859, 17.736], [9.005, 10.334, 21.65], [4.988, 8.632, 20.01], [2.339, 1.356, 19.567], [6.609, 8.583, 23.667], [2.321, 4.888, 16.729], [10.219, 10.29, 18.017], [1.356, 1.587, 23.666], [10.148, 4.854, 16.754], [0.913, 8.679, 18.165], [7.436, 3.502, 17.597], [3.802, 5.082, 23.609], [9.049, 1.578, 23.61], [0.275, 9.457, 11.868], [8.545, 7.939, 15.229], [2.459, 5.32, 19.746], [7.703, 8.993, 15.355], [1.707, 0.823, 12.073], [4.472, 1.197, 14.42], [7.358, 5.658, 13.25], [3.234, 9.258, 15.364], [2.017, 2.323, 16.458], [1.41, 3.391, 18.771], [2.846, 6.166, 16.637], [0.817, 8.295, 15.951], [6.152, 5.02, 18.244], [3.029, 0.855, 12.455], [3.718, 6.462, 15.67], [7.398, 6.701, 17.989], [7.665, 9.886, 14.323], [0.986, 10.314, 12.646], [4.299, 1.066, 15.793], [8.488, 5.304, 14.878], [1.716, 6.464, 13.513]]}, "structure_after_r2SCAN": {"cell_angstrom": [10.5, 10.5, 29.0], "elements": "Si O O Si Si Si Si O O Si Si O Si O O O O O O Si O O Si O O O O Si O Si O Si O O O O O O Si O O O Si O Si O Si Si O Si O Si Si O O Si O O O O O O O Si O Si O O O O O O O O O Hf Hf Hf O O O Hf O Hf O Hf O Hf Hf Hf O O O Hf O O Hf Hf O O Hf Hf O O O Hf O O Hf O O Hf O O O O O Hf Hf O O Hf O O Hf O O Hf Hf O O O O O O O O O O O Hf O O O O O O B O B Zr O O O B O Zr B O O O B O O B", "tags": "000110000011010101110110011001011111011101001111100011011110010010101010121212222212222122112112112121211122111211212122112212222111211211211122111111111111111111111", "positions_angstrom": [[0.76, 0.581, 6.026], [4.452, 4.374, 8.192], [8.65, 3.185, 6.915], [2.418, 5.151, 11.089], [8.485, 6.927, 10.756], [4.683, 7.5, 6.725], [5.706, 1.906, 6.118], [0.191, 9.733, 6.733], [2.17, 0.05, 5.374], [8.631, 1.666, 6.326], [6.941, 0.084, 13.035], [2.626, 6.246, 9.915], [9.533, 9.768, 7.875], [4.349, 3.431, 17.545], [4.379, 6.017, 6.113], [0.912, 4.611, 10.995], [1.183, 1.844, 6.951], [9.101, 2.437, 14.194], [7.726, 7.313, 12.103], [8.486, 2.522, 12.684], [5.341, 3.475, 5.854], [5.508, 10.171, 9.617], [4.94, 5.289, 14.886], [3.704, 10.429, 7.628], [3.813, 7.754, 8.081], [6.214, 9.521, 12.053], [8.892, 5.401, 11.294], [9.352, 4.511, 7.519], [2.787, 3.875, 6.215], [1.895, 8.893, 14.589], [4.206, 8.718, 5.735], [3.336, 3.424, 16.237], [10.175, 9.982, 9.326], [4.126, 3.851, 14.884], [7.35, 3.677, 12.711], [5.824, 1.036, 13.716], [7.197, 1.58, 5.576], [9.904, 7.62, 10.387], [3.589, 3.401, 9.26], [9.532, 2.9, 11.48], [8.646, 0.603, 7.568], [3.541, 4.034, 10.75], [1.56, 3.396, 7.163], [2.054, 3.38, 8.708], [3.167, 7.713, 9.579], [2.61, 5.714, 12.572], [9.896, 4.245, 10.685], [3.808, 10.267, 16.331], [4.307, 8.143, 10.66], [7.62, 7.162, 7.874], [9.89, 1.242, 5.333], [4.726, 0.668, 8.659], [4.981, 9.56, 11.039], [3.864, 0.036, 11.637], [8.622, 8.436, 7.871], [0.356, 8.944, 10.346], [7.457, 6.874, 9.478], [3.99, 1.848, 9.514], [3.492, 1.477, 13.5], [9.582, 4.357, 9.115], [0.354, 4.46, 6.884], [1.185, 10.184, 13.929], [4.675, 0.869, 5.399], [4.265, 4.461, 6.568], [7.914, 1.074, 12.226], [3.661, 10.243, 6.003], [1.853, 8.662, 9.783], [8.454, 5.859, 7.29], [0.82, 6.08, 14.124], [5.608, 1.663, 7.736], [5.535, 5.768, 13.486], [6.298, 7.531, 6.987], [5.161, 4.926, 19.736], [6.857, 1.562, 23.444], [7.843, 1.347, 19.26], [5.418, 1.561, 21.918], [8.83, 3.009, 19.166], [10.674, 5.056, 21.914], [6.531, 10.31, 21.631], [9.301, 5.055, 23.382], [4.005, 6.816, 21.439], [10.669, 1.56, 21.915], [6.123, 5.142, 15.946], [5.416, 8.562, 21.924], [4.003, 10.314, 21.436], [8.004, 10.309, 23.016], [9.263, 3.3, 21.431], [3.826, 6.947, 19.364], [8.007, 6.808, 23.016], [8.007, 3.305, 23.014], [9.884, 2.428, 17.398], [5.122, 6.806, 17.874], [4.045, 8.566, 23.396], [1.152, 5.229, 18.205], [7.928, 8.693, 19.252], [9.257, 6.81, 21.431], [1.163, 1.535, 17.844], [9.125, 10.355, 19.388], [1.605, 8.561, 23.443], [10.386, 5.197, 19.737], [2.754, 6.81, 23.02], [8.961, 6.739, 19.312], [6.54, 3.309, 21.623], [10.385, 1.566, 19.774], [2.514, 6.949, 17.45], [10.06, 6.596, 15.564], [1.29, 3.308, 21.623], [6.862, 5.057, 23.444], [8.999, 3.484, 15.892], [5.012, 1.593, 19.799], [7.197, 9.194, 16.325], [2.756, 3.308, 23.017], [7.91, 4.904, 19.471], [2.656, 8.657, 19.34], [1.283, 6.81, 21.63], [2.185, 7.853, 13.39], [1.281, 10.311, 21.63], [6.438, 8.365, 17.934], [2.752, 10.312, 23.02], [9.297, 8.56, 23.386], [10.361, 7.014, 17.733], [3.976, 10.409, 19.365], [4.047, 1.561, 23.392], [4.012, 3.307, 21.435], [3.562, 3.261, 19.428], [6.532, 6.811, 21.632], [1.61, 5.058, 23.443], [10.668, 8.561, 21.916], [5.423, 5.058, 21.919], [10.459, 8.525, 19.765], [2.453, 10.35, 17.266], [4.843, 9.799, 17.509], [9.253, 10.311, 21.429], [5.232, 8.609, 19.791], [2.578, 1.336, 19.353], [6.857, 8.56, 23.446], [2.524, 4.882, 16.535], [10.434, 10.269, 17.814], [1.604, 1.564, 23.445], [10.351, 4.812, 16.595], [1.128, 8.664, 17.985], [7.65, 3.495, 17.373], [4.051, 5.059, 23.388], [9.297, 1.555, 23.389], [0.298, 9.556, 11.836], [8.678, 7.863, 15.043], [2.692, 5.308, 19.536], [7.884, 8.956, 15.176], [1.747, 0.932, 11.997], [4.605, 1.209, 14.245], [7.477, 5.595, 13.17], [3.389, 9.261, 15.149], [2.185, 2.324, 16.25], [1.639, 3.368, 18.581], [3.032, 6.164, 16.425], [0.974, 8.296, 15.793], [6.362, 5.003, 17.994], [3.077, 0.87, 12.359], [3.875, 6.463, 15.434], [7.621, 6.681, 17.757], [7.8, 9.806, 14.119], [1.036, 10.419, 12.579], [4.458, 1.066, 15.623], [8.706, 5.223, 14.729], [1.85, 6.524, 13.37]]}, "run_times": ["melt and quench of 2 cells with the learned potential PET-MAD, 64 runs (165 atoms): 2,003 to 8,393 s each on 4 vCPUs (AMD EPYC, Intel Xeon).", "r²SCAN relaxation, 128 runs (165 atoms): 113 to 844 s each on 16 vCPUs (AMD EPYC, Intel Xeon).", "HSE06 single point, 4 runs (165 atoms): 447 to 680 s each on 16 vCPUs (AMD EPYC, Intel Xeon)."]}